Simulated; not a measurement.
{"step": "Al(N(CH3)2)(C2H5)* → Al(N(CH3)2)* + C2H5*", "face": "Al₃Ti(110)", "about": "Part of a network of reactions for the thermal atomic layer deposition of Al3Ti on itself. The slab was cut from the crystal at rev-vdW-DF2's lattice (a = 3.833, c = 8.610 Å), and is 8.1 Å thick, with its lowest 57% of atoms held and Al outermost. In rev-vdW-DF2 it had the lowest surface energy of 23 endings of 9 low-index faces that aren't polar, each in its smallest cell, at chemical potentials midway between those of the film's equilibria with its two neighbouring solids. In rev-vdW-DF2's tests of this slab with Cl, CO and an adatom, a finer k-mesh than the energies' moved an energy of adsorption by up to 0.03 eV (1.9%), a wider cell (where the site was the same) by 0.007 eV (0.5%), and more held layers by 0.07 eV (4.5%), where the percentages are of those energies' mean size.", "method": "Plane-wave PAW DFT in our DFT code. rev-vdW-DF2 made the structures and vibrations, from starts that learned potentials proposed, and r²SCAN+rVV10, optB88-vdW and RPBE are single points on those structures. optB88-vdW is close kin to rev-vdW-DF2, so their agreement shows little, and RPBE has no dispersion, so it binds large fragments too weakly. A star marks what is adsorbed. Each fragment is alone in its cell on a clean face, where a film that grows is crowded and rough. Energies are electronic, with no zero-point energy unless they say so. The slab is Al66Ti18, with its lowest 48 atoms held, in a cell of 1.40 nm² by 25 Å, with a dipole correction. Its k-mesh is 2×2 shifted for structures and 3×3 shifted for energies, which are extrapolated from a Gaussian smearing of 0.2 eV. Each energy had a search for lower electronic states. rev-vdW-DF2's also tested for a magnet, and the other methods have spin only where it found one. Wavenumbers are with the slab held still, so by the reduced mass the stretch of a bond to one of its atoms is too low, by up to about half where that atom is much the lighter. Reactants and products are each at their lowest found, and apart, from runs that aren't among those timed here. Atoms count as bonded within 1.22 times the sum of their covalent radii plus 0.1 Å, and hollows of different stacking aren't told apart.", "search": "The learned potential PET-MAD began 18 scans and 40 guesses with the bonds half made, and refined the lowest, which it also tried at 24 other places. Another learned potential climbed from 32 copies of the lowest tops. DFT tried 3 of the lowest paths, and a lower one may exist. Moves between sites and conformers are taken to be faster than the step. One calculator jumped between all these structures, which is the likely cause of any warning on its trajectory's energy.", "known_errors": ["Against 15 barriers of small molecules on Ru, Rh, Ir and NiAl, derived from measurements (three are those of functionals that match molecular beams, one of them RPBE), the mean absolute error was 0.41 eV (46% of the mean size) in rev-vdW-DF2, 0.50 (55%) in r²SCAN+rVV10, 0.35 (39%) in optB88-vdW and 0.16 (18%) in RPBE. On average rev-vdW-DF2 put the 7 from the gas 0.56 eV (77%) too low, the 5 splittings on the surface 0.29 eV (31%) too low and the 3 recombinations 0.28 eV (22%) too high. In rev-vdW-DF2, 29 differences between them of over 0.2 eV (0.87 on average) were 58% off, and 86% had the right sign. So rev-vdW-DF2 missed our pass mark (0.2 eV and 25%, with differences under 50% off and 85% right in sign). RPBE met it. Trends between faces are barely tested. No measured case had a halogen, a precursor or a large ligand, or was on Mo or a silicide.", "In all 26 whole reactions that were checked against tabulated enthalpies (of metal halides, carbonyls and RuO₄), all four methods put the way from the gaseous precursor to the film too far uphill, by a mean 1.6 to 1.9 eV a molecule (47% to 57% of the mean size). Their spread doesn't show this error, and how it's shared among the steps is unknown.", "A random 162 steps were searched again on PET-MAD alone, about three times as hard and from another seed. In rev-vdW-DF2 its top was over 0.1 eV lower (about 14% of a typical barrier) in 24, and that much higher in 11. Only 10 of the lower ones were converged saddles that lead to the products, and those were at most 0.5 eV lower.", "As a test of the program alone, VASP made r²SCAN+rVV10 single points on the same structures for 1099 steps of smaller fragments without spin. Its barriers differed from our DFT code's by a mean 0.004 eV (0.6% of their mean size), and by at most 0.03."], "outcome": "The top is a saddle that was converged on DFT's forces, with a negative curvature along its mode. DFT relaxations from its two sides gave the structures before and after it. Those could stop at 0.05 eV/Å, so either may be a shelf and no true minimum.", "top_above_the_reactants_eV": {"rev-vdW-DF2": 0.88, "r²SCAN+rVV10": 0.97, "optB88-vdW": 0.9, "RPBE": 0.77, "range": "0.20 eV, 23% of their mean size (0.09 eV without RPBE)"}, "reaction_energy_eV": {"rev-vdW-DF2": 0.9, "r²SCAN+rVV10": 1.02, "optB88-vdW": 0.93, "RPBE": 0.83, "range": "0.19 eV, 21% of their mean size (0.12 eV without RPBE)", "signs": "agree"}, "rates": {"about": "By transition-state theory, at kT/h over the highest in free energy of the top and the two sides, with no tunnelling, diffusion or count of equivalent paths. Where two fragments meet, a constant is per site, and is to be multiplied by both coverages. The adsorbate's atoms vibrate harmonically on a rigid slab, with imaginary modes and those under 50 cm⁻¹ raised to that, which understates the entropy of what is loosely bound.", "°C": [200, 300, 400], "forward": {"rev-vdW-DF2_zero_point_change_to_the_top_eV": -0.05, "rev-vdW-DF2_prefactor_over_the_top_at_300_°C_per_s": "2.3e+13", "log10_rate_constant_per_s": {"rev-vdW-DF2": [4.0, 5.7, 7.0], "r²SCAN+rVV10": [2.7, 4.7, 6.1], "optB88-vdW": [3.7, 5.5, 6.8], "RPBE": [4.7, 6.4, 7.5], "range": [2.0, 1.7, 1.4], "range_without_RPBE": [1.3, 1.0, 0.9]}}, "backward": "In every method its free energy only falls, so it's at the theory's ceiling of kT/h, about 1e13 per s."}, "in_rev-vdW-DF2": {"apart": {"Al(N(CH3)2)(C2H5)*": "Al to 4 Al and 1 Ti; N to 1 Al", "Al(N(CH3)2)*": "Al to 4 Al and 1 Ti; N to 1 Al", "C2H5*": "C to 1 Al"}, "along_the_path": {"before": {"eV_against_the_top_on_the_structures_mesh": -0.86, "parting_Al1–C2_Å": 1.99, "bonded": "Al to 4 Al and 1 Ti; N to 1 Al"}, "top": {"eV_against_the_top_on_the_structures_mesh": 0.0, "parting_Al1–C2_Å": 2.86, "bonded": "Al to 4 Al and 1 Ti; C to 1 Al"}, "after": {"eV_against_the_top_on_the_structures_mesh": -0.04, "parting_Al1–C2_Å": 3.24, "bonded": "Al to 4 Al and 1 Ti; C to 1 Al"}}, "at_the_top": {"bonds_to_the_slab_Å": {"Al1–Ti(s)": [2.51], "Al1–Al(s)": [2.75, 2.82, 2.89, 2.9], "C2–Al(s)": [2.07]}, "own_bonds_Å": {"C2–C5": 1.53, "Al1–N13": 1.83, "C9–N13": 1.46, "N13–C14": 1.46}, "bader_charge_e": -0.82, "bader_charges_e": {"Al1": 0.7, "C2": -0.65, "C5": 0.02, "C9": 0.33, "N13": -1.41, "C14": 0.34}, "work_function_eV": {"clean": 4.3, "with_it": 3.85}, "d_band_centre_of_the_bonded_atoms_when_clean_eV": 1.23, "largest_move_of_a_slab_atom_Å": 0.29, "wavenumbers_cm-1": "23i 44 60 67 79 86 114 148 169 203 207 230 239 248 285 373 402 545 604 859 920 946 975 1043 1070 1119 1139 1146 1188 1239 1359 1389 1391 1413 1414 1424 1426 1441 1443 1460 2815 2868 2871 2888 2912 2917 2921 2946 2961 2972 2977", "structure_Å": "Al1 0.00 0.00 1.17; C2 1.52 -2.12 2.35; H3 1.56 -1.08 2.76; H4 2.50 -2.54 2.64; C5 0.39 -2.91 3.03; H6 0.39 -3.96 2.69; H7 0.48 -2.90 4.13; H8 -0.61 -2.50 2.79; C9 -2.08 0.38 3.13; H10 -2.74 1.23 3.37; H11 -2.61 -0.26 2.41; H12 -1.92 -0.20 4.06; N13 -0.82 0.85 2.57; C14 -0.12 1.76 3.47; H15 0.80 2.15 3.00; H16 -0.76 2.62 3.74; H17 0.18 1.25 4.41; Ti(s) 0.17 -0.03 -1.33; Al(s) 1.56 2.13 -0.04; Al(s) -1.22 -2.22 -0.08; Al(s) -1.23 2.17 0.03; Al(s) 1.59 -2.24 0.28"}}, "notes": ["In r²SCAN+rVV10, RPBE the top lies below the reactants or the products, so the barrier is only the rise to the higher of those."], "run_times": ["a search for a fragment's poses with the learned potential PET-MAD (101 atoms): 971 s on 16 vCPUs (Intel Xeon).", "a search for a step's saddles with the learned potential PET-MAD (101 atoms): 1,344 s on 16 vCPUs (AMD EPYC).", "rev-vdW-DF2 search for a saddle and its ends in our DFT code, with the learned potential PET-MAD choosing the steps, 2 runs (101 atoms): 510 to 1,391 s each on 16 vCPUs (Intel Xeon).", "rev-vdW-DF2 relaxation of a slab in our DFT code (84 atoms): 22 s on 16 vCPUs (AMD EPYC).", "rev-vdW-DF2 single point on a slab in our DFT code, with a search for lower electronic states, 3 runs (84 to 101 atoms): 16 to 513 s each on 16 vCPUs (AMD EPYC, Intel Xeon).", "r²SCAN+rVV10 single point on a slab in our DFT code, with a search for lower electronic states, 2 runs (84 to 101 atoms): 87 to 164 s each on 16 vCPUs (AMD EPYC).", "optB88-vdW single point on a slab in our DFT code, with a search for lower electronic states, 2 runs (84 to 101 atoms): 23 to 39 s each on 16 vCPUs (AMD EPYC).", "RPBE single point on a slab in our DFT code, with a search for lower electronic states, 2 runs (84 to 101 atoms): 21 to 42 s each on 16 vCPUs (AMD EPYC).", "searches for saddles and their ends with a learned potential, and not DFT (101 atoms): 15 s on one shared H100.", "rev-vdW-DF2 force constants of an adsorbate by finite differences in our DFT code, 3 runs (101 atoms): 373 to 703 s each on 16 vCPUs (AMD EPYC, Intel Xeon)."]}